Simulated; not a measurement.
{"formula": "NiTiF6", "space_group": "R-3", "property": "effective masses", "method": {"name": "r²SCAN+U without spin–orbit coupling or phonons, as the bare bands' conductivity masses, averaged over each edge's carriers at 300 K", "program": "The DFT code and BoltzTraP2 26.3.1"}, "notes": ["A carrier's mass is the harmonic mean over directions.", "The distance to the next band is the least at one k-point, among the states within 0.1 eV of the edge.", "The masses are averaged over magnetic domains.", "The moments are held in their order, which a real crystal may have lost at 300 K. Another order, even of nearly the same energy, can halve or double a heavy mass.", "These masses can depend strongly on the U, and with the same U two codes differed by a quarter in one of our tests. Real carriers in such a crystal may hop as small polarons, which are left out.", "The remaining notes are on the crystal's structure and ground state.", "In our tests on five chlorides and bromides, the gap in r²SCAN with a U was up to 1.5 eV too narrow. We have tested no fluoride, whose gap may be several eV too narrow.", "r²SCAN+U can choose the wrong magnetic order, or give one to a crystal that really has none."], "caution": "Some of these results are doubtful; see the notes after them.", "structure": {"cell": {"a": 5.098, "c": 13.456}, "sites": [["Ni", "3a", 0, 0, 0], ["Ti", "3b", 0, 0, 0.5], ["F", "18f", 0.0115, 0.3948, 0.2472]], "relaxed_in": "r²SCAN+U (U = 2.4 eV on Ni and 1.4 eV on Ti)", "starting_structure": "a calculated one, made by putting other elements into a structure from the Materials Project or the Crystallography Open Database and relaxing it with the learned potential PET-OMat"}, "values": {"electron_mass_mₑ": 32, "electron_masses_by_direction_mₑ": {"in the ab plane": 30, "along c": 38}, "electron_density_of_states_mass_mₑ": 30, "effective_density_of_conduction_states_at_300_K_per_cm3": 4.2e+21, "distance_to_the_next_conduction_band_of_its_spin_eV": 0.0, "hole_mass_mₑ": 15, "hole_masses_by_direction_mₑ": {"in the ab plane": 18, "along c": 10}, "hole_density_of_states_mass_mₑ": 17, "effective_density_of_valence_states_at_300_K_per_cm3": 1.7e+21, "distance_to_the_next_valence_band_of_its_spin_eV": 0.0}, "ground_state": {"method": "r²SCAN+U", "program": "dft", "energy_above_hull_meV_per_atom": 0, "magnetic_order": "antiferromagnetic"}, "notes_on_the_results": {"notes": ["The magnetic cell is twice as large as the crystal's primitive cell. That folds the bands, so the next band can be the same one, brought from another wavevector.", "A check of the slopes at some points suggests that the interpolation makes the electrons about 8% too heavy."], "on_the_method": {"known_error": "We have no test on magnets or on bands as narrow as its electrons' and holes', whose masses depend strongly on the functional and the U, and whose real carriers often hop as small polarons."}}, "run_times": {"this_property": ["r²SCAN+U single point with band energies, 5 runs (16 atoms, 256 k-points, spin-polarised): from 25 s (bands at 1 k-point) to 54 s (bands at 320 k-points) on 16 vCPUs (AMD EPYC), summing to 3.2 min.", "BoltzTraP2, band interpolation and Boltzmann transport (16 atoms, 20 bands, 396 irreducible k-points): 8 s on 4 vCPUs (AMD EPYC).", "Together these used 52 vCPU-minutes."]}}